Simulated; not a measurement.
{"formula": "Sc2Mg3Co2", "space_group": "Cmmm", "property": "Bader charges", "method": {"name": "r²SCAN, with Bader's analysis of the density", "program": "our DFT code", "known_error": "In our tests on over 100 crystals, our DFT code's and VASP's mean charges of an element differed by 0.01 e in the median, and by about 0.3 e at most, in perchlorates, where our DFT code's match a calculation with all the electrons."}, "notes": ["Sites are numbered by element in the order of the structure's list, and are given only where an element's atoms differ by 0.05 e or more.", "A Bader charge is not an oxidation state: in a salt it's usually smaller, and in an alloy it also counts how the atoms share the space.", "Our own script averages the atoms' charges, and gives any maximum of the density on a bond between two like atoms of a non-metal or metalloid to those atoms.", "Electrons between the atoms, as in an electride, count as an atom's unless the density has a maximum there.", "The remaining notes are on the crystal's structure and ground state.", "r²SCAN puts the magnetic metals Cr, Fe and Co too low in energy beside many of their compounds, so one that has been made can seem unstable, most of all where that element is among its competing phases.", "r²SCAN can give a metal moments that are too large, or that the real one lacks, and can choose the wrong order."], "caution": "The crystal's structure or ground state is in some doubt; see the notes after the results.", "values": {"mean_charges_e": {"Sc": 1.41, "Mg": 0.21, "Co": -1.73}, "charges_of_unlike_sites_e": {"Mg1": -0.85, "Mg2": 0.74}, "mean_basin_volumes_Å3": {"Sc": 12.4, "Mg": 20.9, "Co": 24.1}}, "structure": {"cell": {"a": 3.662, "b": 21.476, "c": 3.447}, "sites": [["Sc", "4i", 0, 0.179, 0], ["Mg", "2a", 0, 0, 0], ["Mg", "4j", 0, 0.415, 0.5], ["Co", "4j", 0, 0.2841, 0.5]], "relaxed_in": "r²SCAN", "starting_structure": "a guess, made by putting other elements into a structure that a learned potential had relaxed, and scaling its cell"}, "ground_state": {"method": "r²SCAN", "program": "our DFT code", "energy_above_hull_meV_per_atom": 52, "magnetic_order": "antiferromagnetic", "kind_of_order_is_decided_in_this_method": false}, "notes_on_the_results": {"notes": ["The remaining notes are on the crystal's structure and ground state.", "The magnetic order is undecided, since the lowest states are too close to rank with confidence."]}, "run_times": {"this_property": ["Our DFT code, r²SCAN single point with Bader charges (14 atoms, 336 k-points, spin-polarised): 53 s on 16 vCPUs (AMD EPYC)."]}}